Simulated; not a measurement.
{"formula": "CuMg(SO4)2", "space_group": "P2_1/c", "property": "magnetic ordering temperature, exchange couplings and magnons", "method": {"name": "r²SCAN+U (U = 3 eV on Cu) fit to collinear orders' energies, with a classical Monte Carlo", "program": "The DFT code and UppASD 6.0.2", "known_error": "Our tests had too few crystals with such spins to give its error."}, "notes": ["These values belong to the calculated collinear order, which may well not be the real one, and another order would have others.", "The couplings are from the energies of collinear orders, with the relaxed crystal held. 17 runs were made, in cells of up to 48 atoms. The k-meshes have 18 to 36 points.", "The magnons are from linear spin-wave theory without anisotropy.", "Without a U, this fit gave KCuF₃ five times its measured temperature, so with spins on Cu its temperatures may be far too high.", "The Curie–Weiss temperature is much rougher than an ordering temperature, and can have the wrong sign where couplings compete.", "A coupling's neighbours are the number of such pairs that an atom of its first site has, on average.", "With the same couplings, quantum spins S would have mean-field and Curie–Weiss temperatures (S + 1)/S times as large as these classical ones.", "With a U the couplings and magnons may still be too strong. Classical spins order too low, which can hide that in the temperature.", "The remaining notes are on the crystal's structure and ground state.", "In our tests on ten oxides and oxychlorides of divalent Cu, the gap in r²SCAN with a U missed measured ones by 0.4 eV on average, and was from 1.0 too narrow to 0.4 too wide.", "r²SCAN+U can choose the wrong magnetic order, or give one to a crystal that really has none."], "caution": "Some of these results are doubtful; see the notes after them.", "values": {"neel_temperature_K": 12, "mean_field_temperature_K": 25, "curie_weiss_temperature_K": -26, "model_keeps_the_order": true, "magnon_bandwidth_meV": 13, "fastest_magnon_speed_km_per_s": 8.3, "slowest_magnon_speed_km_per_s": 0.53, "mean_spins_with_what_they_induce_μB": {"Cu": 1.0}, "chief_couplings": [{"pair": "Cu–Cu", "distance_Å": 4.88, "neighbours": 2, "spins": "parallel", "J_meV": 0.01}, {"pair": "Cu–Cu", "distance_Å": 5.78, "neighbours": 4, "spins": "opposed", "J_meV": -1.64}, {"pair": "Cu–Cu", "distance_Å": 7.92, "neighbours": 2, "spins": "parallel", "J_meV": -0.03}, {"pair": "Cu–Cu", "distance_Å": 8.42, "neighbours": 2, "spins": "parallel", "J_meV": -0.02}]}, "structure": {"cell": {"a": 4.876, "b": 8.424, "c": 7.923, "beta": 121.84}, "sites": [["Cu", "2a", 0, 0, 0], ["Mg", "2d", 0.5, 0, 0.5], ["S", "4e", 0.1872, 0.1823, 0.7274], ["O", "4e", 0.1249, 0.638, 0.9444], ["O", "4e", 0.1922, 0.1382, 0.2444], ["O", "4e", 0.2393, 0.121, 0.9166], ["O", "4e", 0.4552, 0.1298, 0.7074]], "relaxed_in": "r²SCAN+U (U = 3 eV on Cu)", "starting_structure": "a calculated one from the Open Quantum Materials Database"}, "ground_state": {"method": "r²SCAN+U", "program": "dft", "energy_above_hull_meV_per_atom": 0, "magnetic_order": "antiferromagnetic"}, "notes_on_the_results": {"notes": ["They are fitted to E = −Σ J e·e over pairs of unit vectors, so a positive J favours parallel spins. There are 6 couplings, out to 8.4 Å, which take in those of longer bonds. Of the couplings, 2 are too small to tell from none, and taken as none. The fit misses the energies by 0.01 meV per spin, where those energies span 6.6 meV per spin.", "All of one atom's couplings add up to: Cu +6.49 meV. In such a sum each counts as positive where it favours this order. In the model, parallel spins lie 6.6 meV per spin above this order, with the structure held.", "In the model this order is stable against every small turn, so no spiral, canting or other order lies lower.", "In one direction its order has next to no stiffness, since its layers or chains are hardly coupled or since couplings cancel, and a lone layer or chain of such spins never quite orders. So the Monte Carlo's figure is only an estimate: the temperature at which the order spreads across the finite sample that was simulated, or across one of its layers. Whether and where the real crystal orders would depend on its anisotropy and on quantum fluctuations, which are left out."]}, "run_times": {"this_property": ["r²SCAN+U single point, 16 runs (spin-polarised): from 10 s (24 atoms, 36 k-points) to 29 s (48 atoms, 3×3×3 k-mesh) on 16 vCPUs (AMD EPYC), summing to 5.2 min.", "r²SCAN+U single point (24 atoms, 36 k-points, spin-polarised): 26 s on 4 vCPUs (AMD EPYC).", "UppASD, classical Heisenberg Monte Carlo temperature scan with the model's ground state and spin waves (2 spins and 10 couplings per cell, supercells of some thousands of spins): 46 s on 16 vCPUs (AMD EPYC).", "Together these used 97 vCPU-minutes."]}}